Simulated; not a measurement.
{"formula": "Na2CeGeTe4", "space_group": "P2/m", "property": "orbital make-up of the electronic states", "method": {"name": "r²SCAN+rVV10, with Löwdin's projections of the states", "program": "our DFT code", "known_error": "In our tests on 61 crystals, our DFT code and VASP agreed within 0.05 eV on a centre and 1 point on a share nine times in ten, but another choice of orbitals often changes a share by 10 to 60% of itself, and typically moves a centre by 0.1 eV, or by 0.3 for an early metal's d and 0.7 for a metal's p."}, "notes": ["Our DFT code projects the states on free atoms' orbitals, made orthogonal by Löwdin's method, and our own script averages over energy, so counts and shares are approximate.", "A shell's centre is the mean energy of the middle 80% of its filled states, over all its element's atoms, and its marks are the means around their 10% and 90% points. Its count includes its share of the bonds, so a formally empty shell has one too.", "Energies are from the valence-band top, and states are counted down to −12 eV, or −17 for Ce 5d, Ge 4s, Ge 4p, Te 5s and Te 5p. A shell may have gaps between its marks, so its centre is a mean and needn't be a level. Weight in a distant band can pull a mark far out, and the centre too.", "The shares of the highest filled and the lowest empty state are means over any states that are degenerate with them. Those within 0.3 eV can differ, since a flatter band nearby can outweigh that state.", "The rest of the states lies in shells that aren't named, such as most elements' outer s, or in no orbital, as between the atoms. Most metals' empty p shells aren't projected on, so their neighbours' counts and shares take in part of that weight.", "The d shell of Ce is wide enough to take in part of the neighbours' states, so its weight in the filled states can be too high.", "These states are calculated without spin–orbit coupling, which would split Ce 4f and Te 5p.", "The remaining notes are on the crystal's structure and ground state.", "r²SCAN leaves the 4f electron of trivalent Ce at the Fermi level, which can make an insulator a metal. A partly filled 4f shell has several states in r²SCAN, and a calculation can end in one that is up to 0.1 eV per atom above the lowest."], "caution": "The crystal's structure or ground state is in some doubt; see the notes after the results.", "values": {"filled_shells": {"Ce 5d": {"electrons_per_atom": 2.2, "centre_eV": null, "lower_mark_eV": null, "upper_mark_eV": -0.9}, "Ce 4f": {"electrons_per_atom": 1.1, "centre_eV": -0.84, "lower_mark_eV": -1.8, "upper_mark_eV": -0.2}, "Ge 4s": {"electrons_per_atom": 1.9, "centre_eV": -6.67, "lower_mark_eV": -10.5, "upper_mark_eV": -0.5}, "Ge 4p": {"electrons_per_atom": 2.0, "centre_eV": null, "lower_mark_eV": null, "upper_mark_eV": -1.5}, "Te 5s": {"electrons_per_atom": 1.7, "centre_eV": -10.37, "lower_mark_eV": -11.0, "upper_mark_eV": -8.6}, "Te 5p": {"electrons_per_atom": 4.6, "centre_eV": -1.79, "lower_mark_eV": -3.3, "upper_mark_eV": -0.6}}, "shares_within_0.3_eV_of_the_valence_band_top_percent": {"Te 5p": 60, "Ge 4s": 15, "Ce 4f": 15, "Ce 5d": 7, "Ge 4p": 1, "the rest": 2}, "shares_within_0.3_eV_of_the_conduction_band_bottom_percent": {"Ce 4f": 96, "Te 5p": 2, "Ce 5d": 1}, "shares_of_the_highest_filled_state_percent": {"Te 5p": 58, "Ce 4f": 17, "Ge 4s": 15, "Ce 5d": 8, "the rest": 1}, "shares_of_the_lowest_empty_state_percent": {"Ce 4f": 99, "the rest": 1}}, "structure": {"cell": {"a": 7.656, "b": 4.414, "c": 7.688, "beta": 108.82}, "sites": [["Na", "1a", 0, 0, 0], ["Na", "1e", 0.5, 0.5, 0], ["Ce", "1f", 0, 0.5, 0.5], ["Ge", "1g", 0.5, 0, 0.5], ["Te", "2m", 0.2514, 0, 0.7322], ["Te", "2n", 0.2615, 0.5, 0.2745]], "relaxed_in": "r²SCAN+rVV10", "starting_structure": "a calculated one from the Alexandria database"}, "ground_state": {"method": "r²SCAN+rVV10", "program": "our DFT code", "energy_above_hull_meV_per_atom": 83, "magnetic_order": "none"}, "notes_on_the_results": {"notes": ["Part of Ce 5d lies far down, among the s bands, which pull its lower mark down to −9.4 eV, and can pull its centre too, which comes out at −2.72 eV, so neither is given as a value.", "Part of Ge 4p lies far down, among the s bands, which pull its lower mark down to −9.7 eV, and can pull its centre too, which comes out at −3.41 eV, so neither is given as a value.", "The remaining notes are on the crystal's structure and ground state.", "In r²SCAN+rVV10, a gap as narrow as this crystal's is often half the real one, or less.", "Its Ce comes out tetravalent, with no moment, which is doubtful in a compound without N, O, F or Cl: in our tests Ce was trivalent in all 30 such compounds that had a gap and a measured structure, though most of their formulas ask for that. So the real crystal, if it exists, may have moments on Ce, and then a narrower gap or none, whatever the method's usual error."]}, "run_times": {"this_property": ["Our DFT code, r²SCAN+rVV10 single point with density of states (8 atoms, 112 k-points, 832-point k-mesh for the density of states): 51 s on 16 vCPUs (Intel Xeon)."]}}